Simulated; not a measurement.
{"step": "Al(CH3)3* → Al(CH3)2* + CH3*", "covered_by": "Cl*, 9 in the cell, or 8.0 a nm²", "face": "Mo(110)", "about": "Part of a network of reactions for the thermal atomic layer deposition of Mo on itself. The slab was cut from the crystal at rev-vdW-DF2's lattice (a = 3.149 Å), and is 6.7 Å thick, with its lowest 50% of atoms held. In rev-vdW-DF2's tests of this slab with Cl, CO and an adatom, a finer k-mesh than the energies' moved an energy of adsorption by up to 0.03 eV (1.5%), a wider cell (where the site was the same) by 0.02 eV (0.8%), and more held layers by 0.02 eV (0.9%), where the percentages are of those energies' mean size. ", "method": "Plane-wave PAW DFT in our DFT code. rev-vdW-DF2 made the structures and vibrations, from starts that learned potentials proposed, and r²SCAN+rVV10, optB88-vdW and RPBE are single points on those structures. optB88-vdW is close kin to rev-vdW-DF2, so their agreement shows little. RPBE has no dispersion, so it binds large fragments too weakly, to the slab and to each other. A star marks what is adsorbed. Energies are electronic, with no zero-point energy unless they say so. PET-MAD ran with D3 dispersion. The slab is Mo64, with its lowest 32 atoms held, in a cell of 1.12 nm² by 25 Å, with a dipole correction. Its k-mesh is 2×2 shifted for structures and 3×3 for energies, which are extrapolated from a Gaussian smearing of 0.2 eV. Each energy had a search for lower electronic states. rev-vdW-DF2's also tested for a magnet, and the other methods have spin only where it found one. In a bond or a structure the slab's atoms are marked (s) and the layer's (l), and z is from the slab's highest atom under the layer alone. Atoms count as bonded within 1.22 times the sum of their covalent radii plus 0.1 Å, and hollows of different stacking aren't told apart. Wavenumbers are with the slab held still, so by the reduced mass the stretch of a bond to one of its atoms is too low, by up to about half where that atom is much the lighter. The layer is held still too, so the stretch of a heavy atom's bond to one of its light atoms can be several times too low. The layer's copies are spectators, and whatever the equation names is added to them. Every structure has that same count, which stay whole on the slab but are arranged anew, and its energy is taken against the layer alone, as its own search arranged it, which needn't be the lowest way. What is added can squeeze the spectators into the rest of a small cell, which can cost more than on a wide face at this coverage. Only a metal atom that is added, bare or in a complex, may bond to spectators, and not if one of its ligands is their like. Any other bond to one counts as another species, and so as another step. Whether such a layer would form, or last at a process's temperature, isn't tested here. Each reactant and product is at its lowest found, in a cell of its own with the whole layer. But Al(CH3)3* was sought by landing the free molecule, so a lower form may lie behind a barrier. A path may pass through such a form, and the values still count from the given one.", "the_layer_alone_in_rev-vdW-DF2": {"copies_by_their_bonds": {"Cl to 3 Mo": 8, "Cl to 4 Mo": 1}}, "search": "The learned potential PET-MAD began 18 scans and 40 guesses with the bonds half made, tried tops in 64 further arrangements of the spectators, and refined the lowest. DFT tried 3 of its lowest paths, and a lower one may exist. Moves between sites, of the spectators too, are taken to be faster than the step.", "known_errors": ["Against 15 barriers of small molecules on Ru, Rh, Ir and NiAl, derived from measurements (three are those of functionals that match molecular beams, one of them RPBE), the mean absolute error was 0.41 eV (46% of the mean size) in rev-vdW-DF2, 0.50 (55%) in r²SCAN+rVV10, 0.35 (39%) in optB88-vdW and 0.16 (18%) in RPBE. On average rev-vdW-DF2 put the 7 from the gas 0.56 eV (77%) too low, the 5 splittings on the surface 0.29 eV (31%) too low and the 3 recombinations 0.28 eV (22%) too high. In rev-vdW-DF2, 29 differences between them of over 0.2 eV (0.87 on average) were 58% off, and 86% had the right sign. So rev-vdW-DF2 missed our pass mark (0.2 eV and 25%, with differences under 50% off and 85% right in sign). RPBE met it. Trends between faces are barely tested. No measured case had a halogen, a precursor or a large ligand, or was on Mo or a silicide.", "In all 26 whole reactions that were checked against tabulated enthalpies (of metal halides, carbonyls and RuO₄), all four methods put the way from the gaseous precursor to the film too far uphill, by a mean 1.6 to 1.9 eV a molecule (47% to 57% of the mean size). Their spread doesn't show this error, and how it's shared among the steps is unknown.", "That check is of clean faces. Among spectators only two values were checked, water's binding among O on Ru and CO's barrier to burning among O on Rh (with 0.44 of a layer, against the measured 0.5), and the mean absolute error was 0.18 eV (20% of the mean size) in rev-vdW-DF2, 0.33 (37%) in r²SCAN+rVV10, 0.18 (21%) in optB88-vdW and 0.27 (30%) in RPBE. These are too few for a pass.", "A lower arrangement may exist. A fragment that is no step's reactant has seldom had such a start.", "Of 161 random states and tops on covered faces, a search twice as long from another seed found one lower by over 0.1 eV for 29 (18%), by 1.12 eV at most, and only a higher one for 25. It found one for 1 of the 2 that had none.", "In 14 random cases with no spin in the narrower cells, VASP's r²SCAN+rVV10 gave the saddles' heights over their two ends within 0.008 eV of this program's on average (1.0% of their mean size), and 0.04 eV at worst."], "outcome": "The top is a saddle that was converged on DFT's forces, with a negative curvature along its mode. DFT relaxations from its two sides gave the structures before and after it. Those could stop at 0.05 eV/Å, so either may be a shelf and no true minimum.", "top_above_the_reactants_eV": {"covered": {"rev-vdW-DF2": 0.87, "r²SCAN+rVV10": 0.85, "optB88-vdW": 1.03, "RPBE": 1.78, "range": "0.93 eV, 82% of their mean size (0.18 eV without RPBE)"}}, "top_above_the_free_molecule_eV": {"covered": {"rev-vdW-DF2": 0.37, "r²SCAN+rVV10": 0.29, "optB88-vdW": 0.38, "RPBE": 2.0, "range": "1.71 eV, 225% of their mean size (0.09 eV without RPBE)", "signs": "agree"}}, "rates": {"about": "By transition-state theory, at kT/h over the highest in free energy of the top and the two sides, with no tunnelling, diffusion or count of equivalent paths. Where two fragments meet, a constant is per site, and is to be multiplied by both coverages. The adsorbate's atoms vibrate harmonically on a rigid slab, with imaginary modes and those under 50 cm⁻¹ raised to that, which understates the entropy of what is loosely bound. They leave out the layer's own vibrations and the entropy of its arrangements. The products apart have no energy here, so no rise to them is counted.", "°C": [200, 300, 400], "forward": {"rev-vdW-DF2_zero_point_change_to_the_top_eV": 0.05, "rev-vdW-DF2_prefactor_over_the_top_at_300_°C_per_s": "1.6e+09", "log10_rate_constant_per_s": {"rev-vdW-DF2": [-0.5, 1.1, 2.2], "r²SCAN+rVV10": [-0.3, 1.3, 2.4], "optB88-vdW": [-2.2, -0.3, 1.0], "RPBE": [-10.2, -6.9, -4.6], "range": [9.9, 8.2, 7.0], "range_without_RPBE": [1.9, 1.6, 1.4]}}, "from_the_gas": {"about": "Of an ideal gas that is trapped at every collision, and then either leaves or takes this step, on 15 sites a nm². It assumes a free way to where the path begins, which may be a ready hole in the layer, so the real chance may be orders of magnitude lower.", "collisions_per_site_and_s_at_10_Pa": [9500.0, 8600.0, 8000.0], "log10_chance_per_collision_if_the_way_in_is_free": {"rev-vdW-DF2": [-12.1, -11.3, -10.6], "r²SCAN+rVV10": [-11.3, -10.6, -10.0], "optB88-vdW": [-12.3, -11.4, -10.7], "RPBE": [-29.5, -25.6, -22.8], "range": [18.2, 15.0, 12.8], "range_without_RPBE": [1.0, 0.8, 0.7]}}}, "in_rev-vdW-DF2": {"apart": {"Al(CH3)3*": "it lies clear of the slab; Al to a spectator's Cl"}, "along_the_path": {"before": {"eV_against_the_top_on_the_structures_mesh": -0.71, "parting_Al1–C6_Å": 2.23, "bonded": "C to 1 Mo; Al to a spectator's Cl"}, "top": {"eV_against_the_top_on_the_structures_mesh": 0.0, "parting_Al1–C6_Å": 3.04, "bonded": "C to 2 Mo; H to 1 Mo; Al to a spectator's Cl"}, "after": {"eV_against_the_top_on_the_structures_mesh": -0.29, "parting_Al1–C6_Å": 3.25, "bonded": "Al to 1 Mo; C to 3 Mo; H to 1 Mo (×2); Al to a spectator's Cl"}}, "at_the_top": {"bonds_to_the_slab_Å": {"C6–Mo(s)": [2.29, 2.38], "H7–Mo(s)": [2.1]}, "own_bonds_Å": {"Al1–C2": 1.97, "Al1–C10": 1.97}, "bader_charge_e": 0.19, "bader_charges_e": {"Al1": 2.06, "C2": -0.69, "C6": -0.47, "C10": -0.68}, "work_function_eV": {"the_layer_alone": 4.59, "with_it": 4.61}, "wavenumbers_cm-1": "60 68 130 148 177 198 216 228 259 280 332 391 455 562 580 606 619 663 678 699 725 1170 1181 1252 1266 1396 1399 1405 1411 1429 2546 2904 2914 2923 2980 2986 2995 3046 3063", "to_the_nearest_spectators_Å": ["Al1–Cl(l) 2.23", "H8–Cl(l) 2.38", "C6–Cl(l) 3.00"], "structure_Å": "Al1 0.00 0.00 2.87; C2 1.63 -0.44 3.88; H3 2.10 -1.40 3.66; H4 2.41 0.34 3.86; H5 1.26 -0.48 4.92; C6 1.30 2.48 1.69; H7 1.75 1.43 1.76; H8 2.16 3.10 2.02; H9 0.57 2.55 2.51; C10 -1.18 1.05 4.06; H11 -0.72 1.99 4.39; H12 -2.20 1.26 3.74; H13 -1.23 0.40 4.95; Mo(s) 0.21 3.50 -0.04; Mo(s) 1.06 1.04 -0.18; Cl(l) -1.08 -1.88 2.34; Cl(l) 4.42 2.51 1.61; Cl(l) 0.55 5.38 1.67"}}, "notes": ["On the clean face's lowest proposed path DFT found no saddle, as it only falls towards the products, so there is no top to compare.", "Al(CH3)3* is bound differently on the clean face (Al to 3 Mo; C to 1 Mo (×3)), so the two faces' values are of unlike states.", "In RPBE the reactant lies above the free molecule at this structure, so barriers and rates from that state mean little there."], "doubts": ["Some of these results are doubtful; see the notes after them."], "notes_on_the_results": {"doubts": ["In rev-vdW-DF2 3 of 5 starts of Al(CH3)3* on the clean face didn't stay as they were. The lowest of those became Al(CH3)* + 2 CH3*, 1.31 eV below the given state, which may be short-lived.", "On a rigid slab the saddle has no imaginary mode, so its lowest one is left out of the rates."]}, "run_times": ["a search for a fragment's layers with the learned potential PET-MAD (80 atoms): 1,005 s on 16 vCPUs (AMD EPYC).", "anneals by molecular dynamics, and relaxations with a learned potential, and not DFT (73 atoms): 76 s on one shared H100.", "relaxations with a learned potential, and not DFT (73 atoms): 2 s on one shared H100.", "rev-vdW-DF2 relaxation of a slab in our DFT code, 5 runs (73 atoms): 45 to 87 s each on 16 vCPUs (AMD EPYC, Intel Xeon).", "rev-vdW-DF2 single point on a slab in our DFT code, with a search for lower electronic states, 4 runs (73 to 86 atoms): 20 to 453 s each on 16 vCPUs (AMD EPYC).", "a search for a fragment's poses with the learned potential PET-MAD (77 atoms): 574 s on 16 vCPUs (AMD EPYC).", "a search for a step's saddles with the learned potential PET-MAD, 2 runs (77 to 86 atoms): 784 to 1,165 s each on 16 vCPUs (AMD EPYC, Intel Xeon).", "a search for a fragment's poses among spectators with the learned potential PET-MAD (86 atoms): 531 s on 16 vCPUs (AMD EPYC).", "rev-vdW-DF2 search for a saddle and its ends in our DFT code, with the learned potential PET-MAD choosing the steps (86 atoms): 1,383 s on 16 vCPUs (AMD EPYC).", "r²SCAN+rVV10 single point on a slab in our DFT code, with a search for lower electronic states, 2 runs (73 to 86 atoms): 122 to 214 s each on 16 vCPUs (AMD EPYC).", "optB88-vdW single point on a slab in our DFT code, with a search for lower electronic states, 2 runs (73 to 86 atoms): 48 to 158 s each on 16 vCPUs (AMD EPYC, Intel Xeon).", "RPBE single point on a slab in our DFT code, with a search for lower electronic states, 2 runs (73 to 86 atoms): 36 to 62 s each on 16 vCPUs (AMD EPYC, Intel Xeon).", "rev-vdW-DF2 force constants of an adsorbate by finite differences in our DFT code, 3 runs (86 atoms): 454 to 656 s each on 16 vCPUs (AMD EPYC, Intel Xeon)."]}